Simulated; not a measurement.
{"formula": "Cs2TiF5", "space_group": "Pmmm", "property": "band gap", "method": {"name": "HSE06, without phonons or spin–orbit coupling", "program": "dft", "known_error": "In our tests on 44 magnetic insulators of 3d metals, HSE06 missed the measured gap, mostly an edge of absorption, by 0.7 eV on average, and was usually too wide."}, "notes": ["Whether the gap is direct is judged in the zone of the magnetic cell, which is twice as large as the crystal's primitive cell and folds its bands.", "Excitations within a partly filled d shell can absorb light far below this gap.", "The remaining notes are on the crystal's structure and ground state.", "r²SCAN+U can choose the wrong magnetic order, or give one to a crystal that really has none.", "A U can give moments to a compound with one d electron that really has none, as it does the metal SrVO₃, and VO₂, whose ions really pair.", "With a U, an order of the d orbitals can distort a crystal far more than it really does."], "structure": {"cell": {"a": 4.1, "b": 6.528, "c": 6.689}, "sites": [["Cs", "1a", 0, 0, 0], ["Cs", "1g", 0, 0.5, 0.5], ["Ti", "1d", 0.5, 0, 0.5], ["F", "1c", 0, 0, 0.5], ["F", "4v", 0.5, 0.2069, 0.289]], "relaxed_in": "r²SCAN+U (U = 1.4 eV on Ti)", "starting_structure": "a calculated one, made by putting other elements into a structure from the Materials Project or the Crystallography Open Database and relaxing it with the learned potential PET-OMat"}, "values": {"band_gap_eV": 3.27, "gap_type": "direct", "least_direct_gap_eV": 3.27, "sizes_of_the_largest_moments_within_atomic_spheres_μB": {"Ti": 0.71}}, "ground_state": {"method": "r²SCAN+U", "program": "dft", "energy_above_hull_meV_per_atom": 0, "band_gap_eV": 2.03, "magnetic_order": "antiferromagnetic"}, "notes_on_the_results": {"notes": ["The remaining notes are on the crystal's structure and ground state.", "The crystal's relaxation began in space group P4/mmm with 8 atoms in the primitive cell, and didn't keep that symmetry."]}, "run_times": {"this_property": ["HSE06 single point with band energies (16 atoms, 36 k-points, bands at 4 k-points, spin-polarised): 30 s on 16 vCPUs (AMD EPYC)."]}}